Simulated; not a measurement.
{"formula": "Ba2HfZrS6", "space_group": "Fm-3m", "property": "electronic permittivity and Born charges", "method": {"name": "HSE06 perturbation theory, with the ions held, on the structure from r²SCAN+rVV10", "program": "dft", "known_error": "In our tests of HSE06 on 19 crystals without moments, the electronic permittivity was typically 2% from the measured one, and at worst 35% too low."}, "notes": ["The indices and the reflectance, at normal incidence, hold well below the gap and above the vibrations, and the polarisability is by Clausius and Mossotti's relation.", "Tensors have x along a and y in the plane of a and b, and a Born tensor is that of the atom at its site's listed position, with a row for each direction of the field.", "The values leave out spin–orbit coupling."], "caution": "Some of these results are doubtful; see the notes after them.", "structure": {"cell": {"a": 9.99}, "sites": [["Ba", "8c", 0.25, 0.25, 0.25], ["Hf", "4a", 0, 0, 0], ["Zr", "4b", 0.5, 0.5, 0.5], ["S", "24e", 0.249, 0, 0]], "relaxed_in": "r²SCAN+rVV10", "starting_structure": "a calculated one from the Alexandria database"}, "values": {"electronic_permittivity": 7.55, "refractive_index": 2.75, "principal_refractive_indices": [2.748, 2.748, 2.748], "birefringence": 0.0, "reflectance_below_the_gap": 0.218, "electronic_polarisability_Å3_per_formula_unit": 40.8, "electronic_permittivity_tensor": [[7.55, 0, 0], [0, 7.55, 0], [0, 0, 7.55]], "born_charges_e": [{"site": "Ba", "mean": 2.89}, {"site": "Hf", "mean": 7.78}, {"site": "Zr", "mean": 7.66}, {"site": "S", "mean": -3.54, "tensor": [[-6.27, 0, 0], [0, -2.17, 0], [0, 0, -2.17]]}]}, "ground_state": {"method": "r²SCAN+rVV10", "program": "dft", "energy_above_hull_meV_per_atom": 32, "magnetic_order": "none"}, "notes_on_the_results": {"notes": ["Where the gap without exact exchange is narrow or closed, as it is here, HSE06's electronic permittivity can be far off.", "The structure's stability wasn't tested in HSE06. In r²SCAN+rVV10 a vibration at Γ is imaginary, at 98i cm⁻¹.", "The remaining notes are on the crystal's structure and ground state.", "At its size, the gap in r²SCAN+rVV10 is typically 20 to 40% too narrow, by our tests, and can be under half the real one."]}, "run_times": {"this_property": ["HSE06 single point (10 atoms, 3×3×3 k-mesh): 7 s on 16 vCPUs (AMD EPYC).", "HSE06 DFPT permittivity and Born charges with their ground state (10 atoms, 3×3×3 k-mesh, 4×4×4 k-mesh for the field's response in a reduced basis, 8×8×8 k-mesh for the sum of the electric susceptibility, 2×2×2 k-mesh for the exact exchange in that response): 6.9 min on 16 vCPUs (Intel Xeon).", "Together these used 1.9 vCPU-hours."]}}